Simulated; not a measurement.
{"formula": "ZnBeS2", "space_group": "Pmc2_1", "property": "dielectric response", "method": {"name": "r²SCAN perturbation theory, at 0 K", "program": "dft", "known_error": "In our tests against measurements, in r²SCAN, electronic permittivities of main-group and closed-shell compounds were typically 4% too high (65 crystals), and static ones under 20 were 4% off (85, mostly measured at room temperature)."}, "notes": ["The indices and the reflectance, at normal incidence, hold well below the gap and above the vibrations, and the polarisability is by Clausius and Mossotti's relation. A single permittivity is a mean over directions, and the single index and the reflectance follow from the mean electronic permittivity. The principal indices are listed lowest first, and the birefringence is their spread.", "Tensors have x along a and y in the plane of a and b, and a Born tensor is that of the atom at its site's listed position, with a row for each direction of the field. An element's sites are numbered in the structure's order.", "The listed frequencies are harmonic, at Γ and transverse, with each degenerate set given once. Stability away from Γ wasn't calculated.", "The static permittivity is for a cell that keeps its shape, so it leaves out any part from a piezoelectric strain.", "The remaining notes are on the crystal's structure and ground state.", "The gap in r²SCAN is typically 20 to 30% too narrow, by our tests."], "caution": "Some of these results are doubtful; see the notes after them.", "values": {"static_permittivity": 7.93, "electronic_permittivity": 5.2, "ionic_permittivity": 2.73, "refractive_index": 2.28, "principal_refractive_indices": [2.259, 2.285, 2.298], "birefringence": 0.039, "reflectance_below_the_gap": 0.152, "electronic_polarisability_Å3_per_formula_unit": 9.41, "static_permittivity_tensor": [[7.88, 0, 0], [0, 7.72, 0], [0, 0, 8.18]], "electronic_permittivity_tensor": [[5.1, 0, 0], [0, 5.22, 0], [0, 0, 5.28]], "born_charges_e": [{"site": "Zn", "mean": 1.91, "tensor": [[1.8, 0, 0], [0, 1.93, -0.08], [0, 0.03, 1.99]]}, {"site": "Be", "mean": 1.74, "tensor": [[1.79, 0, 0], [0, 1.65, -0.09], [0, 0.04, 1.79]]}, {"site": "S1", "mean": -1.81, "tensor": [[-1.91, 0, 0], [0, -1.75, -0.07], [0, -0.06, -1.77]]}, {"site": "S2", "mean": -1.84, "tensor": [[-1.67, 0, 0], [0, -1.83, -0.08], [0, -0.1, -2.02]]}], "infrared_active_frequencies_cm-1": [98, 131, 151, 191, 235, 275, 303, 311, 322, 334, 350, 362, 463, 513, 535, 536, 575], "permittivity_that_each_adds": [0.01, 0.01, 0.17, 0.28, 0.36, 0.09, 0.1, 0.17, 0.04, 0.04, 0.12, 0.01, 0.59, 0.21, 0.23, 0.06, 0.26], "other_optical_frequencies_cm-1": [83, 145, 303, 467], "highest_polar_longitudinal_frequency_cm-1": 623}, "structure": {"cell": {"a": 3.6, "b": 6.298, "c": 5.957}, "sites": [["Zn", "2a", 0, 0.1714, 0], ["Be", "2b", 0.5, 0.34, 0.4966], ["S", "2a", 0, 0.1832, 0.3898], ["S", "2b", 0.5, 0.3544, 0.8529]], "relaxed_in": "r²SCAN", "starting_structure": "a calculated one from the Alexandria database"}, "ground_state": {"method": "r²SCAN", "program": "dft", "energy_above_hull_meV_per_atom": 26, "magnetic_order": "none"}, "notes_on_the_results": {"notes": ["The k-mesh may be coarse for the vibrations. It wasn't refined further, since a small error in their forces would change the static permittivity by under 4%.", "Of the 2.73 that the ions add to the mean permittivity, 0.59 comes from the vibration at 463 cm⁻¹ (kinetic energy 79% Be and 21% S), 0.36 from that at 235 cm⁻¹ (51% S and 44% Zn) and 0.28 from that at 191 cm⁻¹ (50% S, 37% Zn and 13% Be). The lowest vibration that adds 0.1 or more is at 151 cm⁻¹ (51% S, 35% Zn and 14% Be), and adds 0.17. The polar vibrations' mean frequency, weighted by what each adds and taken over inverse squares, is 289 cm⁻¹.", "The lowest optical vibration's kinetic energy is 78% Zn and 22% S, and the highest one's 89% Be and 11% S."]}, "run_times": {"this_property": ["r²SCAN DFPT Γ-point phonons, permittivity and Born charges with their ground state (8 atoms, 72 k-points, further k-points of its own for the field's response): 22 s on 16 vCPUs (Intel Xeon)."]}}